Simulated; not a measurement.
{"reaction": "[Zn(H₂PO₄)(H₂O)₅]⁺ + H₂PO₄⁻ ⇌ [Zn(H₂PO₄)₂(H₂O)₃] + 2 H₂O", "what": "Binding of H₂PO₄⁻, to give Zn(II) with 2 × phosphate, at a net charge of 0", "ligand": {"name": "phosphate", "as_a_neutral_molecule": "H₃PO₄", "SMILES_without_its_movable_protons,_and_with_its_donors_numbered": "[O-:1]P([O-:2])([O-:3])=[O:4]"}, "about": "An equilibrium in water at 25 °C and infinite dilution, of the sort that decides what wet etches, cleans and polishes dissolve and keep in solution. A complex here has one central atom, and is given in its lowest form found, with whatever number of bound waters that has. Ions and ligands are crossed to fill series, so many of these species would really precipitate, polymerise or react further, or form too slowly to be seen, and none of that is considered.", "series": ["Binding of H₂PO₄⁻, to give M(II) with 2 × phosphate, at a net charge of 0", "Binding of L, with a charge of −1, to give Zn(II) with 2 × L, at a net charge of 0", "Binding of H₂PO₄⁻, to give Zn(II) with n × phosphate, at a net charge of +2 − n"], "method": {"solvent": "There are two models of the water, both inside a continuum. The fuller one gives each solute 12 explicit outer waters, beyond any that are bound to its centre. The other has no outer waters. The continuum has no hydrogen bonds, and hydrates small or highly charged ions too weakly, so without outer waters a reaction that neutralises charge is often too favourable by many powers of ten.", "structures": "The learned potential OrbMol-v2, with a cheap continuum and corrections from DFT, searched the number of bound waters, the donors, the protons' places, the shape and the conformation. The lowest forms were then relaxed in B3LYP-D4 by PySCF, in C-PCM water with SMD's radii, with def2-SVP on H to F, def2-TZVP on heavier atoms (less the main groups' f functions), and diffuse functions on N, chalcogens and halogens. They were ranked by their free energy in ωB97M-V, the main method, less 8 kJ/mol for each bound water, which is our estimate of its gain from outer waters. The lowest was given outer waters, as were any close second and any likely form with one or two more bound waters, which may last only among outer ones. The lowest of those was then taken, by that method and the potential's vibrations, or by DFT's own where those were in doubt. It's used in every method. The model with no outer waters uses the form from which that cluster was begun, which needn't be its own lowest. Except under its clusters, a species is described below as it is with no outer waters.", "outer_waters": "The learned potential searched about 250 arrangements of the outer waters on that form, and B3LYP-D4 relaxed the whole of the likeliest cluster in which the solute keeps its protons and ligands. Its vibrations are from one-sided differences of DFT's forces, less the potential's estimate of their anharmonic error. A solute X has the chemical potential of X(H₂O)₁₂, less that of (H₂O)₁₂ at a twelfth of the liquid's concentration. One minimum so stands for the liquid's many arrangements. Bound waters may come off as it relaxes, which leaves more than 12 outer ones, and those further ones are subtracted at water's own chemical potential. The solute's conformation isn't searched again among the waters, so it may keep an inner hydrogen bond that they would really open. A free ligand, or an ion with only water's ligands, usually has the mean of two or three independent searches. Any CCSD(T) value with outer waters is ωB97M-V's, plus what CCSD(T) changes in the reaction without them, in which each proton is for this counted as H₃O⁺ less H₂O. There is none if a species has another form among the waters.", "free_energies": "All methods share the terms for nuclear motion: a rigid rotor with B3LYP-D4's unscaled harmonic vibrations, from differences of its forces, with Grimme's free-rotor entropy for modes under about 100 cm⁻¹. Small imaginary wavenumbers, which waters' nearly free turns often give, count as real. The terms include the spin's multiplicity and the symmetry number, which for a complex and its clusters is that of its donors on the nearest ideal polyhedron, halved if it's chiral and its ligand isn't. A linear complex has the whole molecule's, if that is larger. Other forms, conformers and orbital degeneracy aren't counted. Solutes are at 1 mol/L, and water is the pure liquid.", "energies": "Final energies are single points by PySCF, in the def2-TZVPD basis with density fitting, in SMD's continuum of water at 25 °C, with SMD18's radii for Br and I and at least 2 Å for each metal. Elements past Kr have def2's scalar-relativistic core potentials, and there is no other relativity, no spin–orbit coupling and no counterpoise correction. The second continuum is C-PCM, with 1.2 times the van der Waals radii (1.32 Å for H, and at least 2.4 Å for metals) and no surface tensions. The values in a vacuum are on the same structures. There most ions with two or more negative charges don't bind their last electrons, which only the basis holds in.", "water": "With outer waters, a water molecule's chemical potential is the step from (H₂O)₁₂ to (H₂O)₁₃, by the means of about 16 searches of each. Without them, it's that of one molecule in the continuum, at 55.34 mol/L.", "properties": "Charges, spins and Wiberg's bond orders are of ωB97M-V's orbitals in SMD, in intrinsic atomic orbitals that are built on the free atoms' Hartree–Fock orbitals. The frontier levels are that calculation's too, where the lowest empty one is often a diffuse state, and the dipole is about the centre of mass.", "tests": "Of 464 species that were searched again with twice the starts, 13 came out over 14 kJ/mol lower with outer waters, which is 2.5 powers of ten in a constant, and 13 as much higher. The largest fall was 25 kJ/mol. Of 925 searches of outer waters on ions that had several, 1 ended over 25 kJ/mol above their middle one, or the lower of two. Such a stray is left out, but wouldn't be noticed in a complex with a ligand, which nearly always has only one. In 189 reactions with no outer waters, ωB97M-V/def2-QZVPPD was 2.9 kJ/mol from the main method on average (4.2% of their free energies' mean size). In 189 reactions with no outer waters, ωB97M-V by Psi4 was 0.9 kJ/mol from the main method on average (1.3% of their free energies' mean size).", "runs": "The runs below include those on rival forms, whose warnings needn't apply to the forms that are used."}, "results": [{"model": "with 12 outer waters", "equation": "[Zn(H₂PO₄)(H₂O)₅]⁺ + H₂PO₄⁻ ⇌ [Zn(H₂PO₄)₂(H₂O)₃] + 2 H₂O", "known_error": "Against 553 binding constants that were measured, or follow from measured constants, ωB97M-V's values with 12 outer waters were 2.5 powers of ten off on average (50% of their mean size), with a mean error of +1.8. The other methods' average misses were: PBE0-D3(BJ) 3.3, r²SCAN-D4 2.9, CCSD(T) 2.5 (on 131). Between like-charged cases that differ only in the ion or the ligand, the 2741 changes were off by 67% of their measured mean size, and 92% of the 1754 of a power of ten or more had the right sign. Within one oxidation state, the 2708 changes were off by 67% of their measured mean size, and 92% of the 1736 of a power of ten or more had the right sign. The check of ωB97M-V, whose marks were 2 powers of ten, 50% and 85%, was missed. For the 270 with a ligand that we class, like this one, as binding by one donor, the mean error was +0.3, with a standard deviation of 1.9. For the 47 with this case's charges, the mean error was +0.0, with a standard deviation of 2.1. For the 45 with this ion, the mean error was +2.7, with a standard deviation of 2.1. For the 30 with this ligand, the mean error was −0.5, with a standard deviation of 2.0.", "scatter": "Independent searches of one solute's outer waters scatter by about 6 kJ/mol, which here is a standard deviation of about 1.5 in the value.", "log₁₀ K of binding": {"ωB97M-V": 0.1, "PBE0-D3(BJ)": 1.8, "r²SCAN-D4": 0.0}, "agreement": "The 3 methods agree in sign, and span 1.8. They share the structures and the model of the water, whose errors aren't in that spread."}, {"model": "with no outer waters", "equation": "[Zn(H₂PO₄)(H₂O)₅]⁺ + H₂PO₄⁻ ⇌ [Zn(H₂PO₄)₂(H₂O)₃] + 2 H₂O", "known_error": "Against 553 binding constants that were measured, or follow from measured constants, ωB97M-V's values with no outer waters were 9.3 powers of ten off on average (185% of their mean size), with a mean error of +9.3. The other methods' average misses were: PBE0-D3(BJ) 10.0, r²SCAN-D4 10.1, LC-ωPBE-D3(BJ) 10.4, CCSD(T) 9.1 (on 188). Between like-charged cases that differ only in the ion or the ligand, the 2741 changes were off by 121% of their measured mean size, and 93% of the 1754 of a power of ten or more had the right sign. Within one oxidation state, the 2708 changes were off by 120% of their measured mean size, and 93% of the 1736 of a power of ten or more had the right sign. The check of ωB97M-V, whose marks were 2 powers of ten, 50% and 85%, was missed. For the 270 with a ligand that we class, like this one, as binding by one donor, the mean error was +6.9, with a standard deviation of 5.1. For the 47 with this case's charges, the mean error was +7.4, with a standard deviation of 4.2. For the 45 with this ion, the mean error was +8.0, with a standard deviation of 5.3. For the 30 with this ligand, the mean error was +6.5, with a standard deviation of 3.8.", "log₁₀ K of binding": {"ωB97M-V": 5.3, "PBE0-D3(BJ)": 6.6, "r²SCAN-D4": 5.8, "LC-ωPBE-D3(BJ)": 7.1}, "agreement": "The 4 methods agree in sign, and span 1.8, or 34% of ωB97M-V's value. They share the structures and the model of the water, whose errors aren't in that spread.", "in_another_continuum": {"ωB97M-V in C-PCM": 7.8}}], "free_energy's_parts_kJ_per_mol": {"ωB97M-V energy in a vacuum": -432.3, "ωB97M-V SMD solvation": 401.7, "B3LYP-D4 nuclear motion, with spin and symmetry": 0.1, "total with no outer waters": -30.5, "ωB97M-V change to the model with outer waters": 30.2, "total with 12 outer waters": -0.3}, "species": [{"species": "[Zn(H₂PO₄)(H₂O)₅]⁺", "spin": "singlet", "coordination_number": 6, "shape": "octahedral", "opposite_each_other": ["H₂O and H₂O", "H₂O and H₂O", "H₂O and phosphoryl O of H₂PO₄"], "bonds_to_the_centre": [{"donor": "phosphoryl O of H₂PO₄", "B3LYP-D4_lengths_Å": [2.057], "ωB97M-V_bond_orders": [0.14]}, {"donor": "H₂O", "B3LYP-D4_lengths_Å": [2.135, 2.141, 2.144, 2.144, 2.167], "ωB97M-V_bond_orders": [0.11, 0.11, 0.11, 0.1, 0.1]}], "ωB97M-V_charges_e": {"Zn": 1.57, "H₂PO₄": -0.8, "H₂O, on average": 0.05}, "the_ligands'_movable_protons_are_on": {"phosphoryl O": 2}, "most_positive_proton": {"on": "O", "ωB97M-V_charge_e": 0.438, "B3LYP-D4_bond_length_Å": 0.973}, "ωB97M-V_levels_eV": {"highest filled": -10.862, "lowest empty": 0.365}, "ωB97M-V_dipole_D": 17.28, "ωB97M-V_SMD_solvation_energy_kJ_per_mol": -397.9, "B3LYP-D4_zero_point_energy_kJ_per_mol": 423.2, "symmetry_number": 4, "searched": {"relaxations by the learned potential": 660, "constitutions ranked by DFT": 58, "forms that DFT began to relax": 12}, "other_forms": [{"form": "[Zn(H₂PO₄)(H₂O)₄]⁺", "spin": "singlet", "shape": "trigonal bipyramidal", "donors": {"phosphoryl O of H₂PO₄": 1, "H₂O": 4}, "the_ligands'_movable_protons_are_on": {"phosphoryl O": 2}, "free_energy_above_it_with_no_outer_waters_kJ_per_mol": {"ωB97M-V": 12.4, "PBE0-D3(BJ)": 9.0, "r²SCAN-D4": 14.7, "LC-ωPBE-D3(BJ)": 6.5}}], "its_clusters_with_outer_waters": [{"hydrogen_bonds_given_to_the_outer_waters": 9, "hydrogen_bonds_taken_from_them": 6, "ωB97M-V_charge_on_them_e": 0.31, "B3LYP-D4_bonds_to_the_centre_Å": {"phosphoryl O of H₂PO₄": [2.083], "H₂O": [2.099, 2.157, 2.159, 2.161, 2.198]}, "ωB97M-V_chemical_potential_less_that_with_no_outer_waters_kJ_per_mol": -28.4}]}, {"species": "H₂PO₄⁻", "spin": "singlet", "the_ligands'_movable_protons_are_on": {"phosphoryl O": 2}, "most_positive_proton": {"on": "O", "ωB97M-V_charge_e": 0.425, "B3LYP-D4_bond_length_Å": 0.972}, "ωB97M-V_most_negative_donor's_charge_e": -1.15, "ωB97M-V_levels_eV": {"highest filled": -10.237, "lowest empty": 0.925}, "ωB97M-V_dipole_D": 7.3, "ωB97M-V_SMD_solvation_energy_kJ_per_mol": -314.3, "B3LYP-D4_zero_point_energy_kJ_per_mol": 95.9, "symmetry_number": 1, "searched": {"relaxations by the learned potential": 176, "constitutions ranked by DFT": 1, "forms that DFT began to relax": 2}, "its_clusters_with_outer_waters": [{"hydrogen_bonds_given_to_the_outer_waters": 2, "hydrogen_bonds_taken_from_them": 7, "ωB97M-V_charge_on_them_e": -0.21, "ωB97M-V_chemical_potential_less_that_with_no_outer_waters_kJ_per_mol": -25.5}, {"hydrogen_bonds_given_to_the_outer_waters": 2, "hydrogen_bonds_taken_from_them": 8, "ωB97M-V_charge_on_them_e": -0.24, "ωB97M-V_chemical_potential_less_that_with_no_outer_waters_kJ_per_mol": -30.9}, {"hydrogen_bonds_given_to_the_outer_waters": 2, "hydrogen_bonds_taken_from_them": 6, "ωB97M-V_charge_on_them_e": -0.21, "ωB97M-V_chemical_potential_less_that_with_no_outer_waters_kJ_per_mol": -27.9}]}, {"species": "[Zn(H₂PO₄)₂(H₂O)₃]", "spin": "singlet", "coordination_number": 5, "shape": "trigonal bipyramidal", "opposite_each_other": ["H₂O and H₂O"], "bonds_to_the_centre": [{"donor": "phosphoryl O of H₂PO₄", "B3LYP-D4_lengths_Å": [1.985, 2.002], "ωB97M-V_bond_orders": [0.16, 0.16]}, {"donor": "H₂O", "B3LYP-D4_lengths_Å": [2.062, 2.136, 2.159], "ωB97M-V_bond_orders": [0.13, 0.11, 0.11]}], "ωB97M-V_charges_e": {"Zn": 1.57, "H₂PO₄, on average": -0.86, "H₂O, on average": 0.05}, "the_ligands'_movable_protons_are_on": {"phosphoryl O": 4}, "most_positive_proton": {"on": "O", "ωB97M-V_charge_e": 0.441, "B3LYP-D4_bond_length_Å": 0.972}, "ωB97M-V_levels_eV": {"highest filled": -10.614, "lowest empty": 0.365}, "ωB97M-V_dipole_D": 19.29, "ωB97M-V_SMD_solvation_energy_kJ_per_mol": -248.9, "B3LYP-D4_zero_point_energy_kJ_per_mol": 398.6, "symmetry_number": 2, "searched": {"relaxations by the learned potential": 924, "constitutions ranked by DFT": 88, "forms that DFT began to relax": 10}, "other_forms": [{"form": "[Zn(H₂PO₄)₂(H₂O)₄]", "spin": "singlet", "shape": "octahedral", "donors": {"phosphoryl O of H₂PO₄": 2, "H₂O": 4}, "the_ligands'_movable_protons_are_on": {"phosphoryl O": 4}, "free_energy_above_it_with_no_outer_waters_kJ_per_mol": {"ωB97M-V": 1.5, "PBE0-D3(BJ)": 8.3, "r²SCAN-D4": 2.0, "LC-ωPBE-D3(BJ)": 9.7}}], "B3LYP-D4_harmonic_wavenumbers_cm⁻¹": "35i 42 57 68 92 101 116 122 134 144 144 159 163 170 198 213 217 240 270 278 303 352 362 380 390 399 402 411 412 477 478 489 503 532 540 559 577 625 768 814 831 852 874 891 898 998 1016 1050 1066 1103 1146 1227 1285 1579 1584 1607 2895 3144 3410 3745 3748 3755 3759 3800 3821 3824", "B3LYP-D4_atoms_Å": "Zn 0.000 0.000 0.000; O -1.874 0.245 0.608; P -2.854 -0.827 1.046; O -4.185 -0.031 1.402; O -3.101 -1.935 0.062; O -2.410 -1.427 2.453; O 0.522 -1.898 -0.365; P 0.066 -3.085 0.472; O -1.229 -3.739 -0.149; O 1.072 -4.302 0.272; O -0.132 -2.739 1.929; O -0.485 0.245 -2.066; O 1.115 1.728 -0.144; O 0.739 -0.149 2.024; H -4.955 -0.593 1.597; H -1.578 -1.979 2.374; H -2.018 -3.102 -0.112; H 1.981 -4.128 0.570; H 0.155 -0.156 -2.677; H -0.593 1.161 -2.371; H 1.443 1.956 -1.029; H 1.875 1.814 0.457; H 0.551 -1.098 2.231; H 1.701 -0.051 2.096", "forms_compared_with_outer_waters": {"about": "Each is from its own search, and as DFT left it. Their free energies are by ωB97M-V and the learned potential's vibrations, and are unsure by about 10 kJ/mol. ", "forms": [{"form": "[Zn(H₂PO₄)₂(H₂O)₃]", "spin": "singlet", "shape": "trigonal bipyramidal", "donors": {"phosphoryl O of H₂PO₄": 2, "H₂O": 3}, "the_ligands'_movable_protons_are_on": {"phosphoryl O": 4}, "free_energy_kJ_per_mol": 0}, {"form": "[Zn(H₂PO₄)₂(H₂O)₄]", "spin": "singlet", "shape": "octahedral", "donors": {"phosphoryl O of H₂PO₄": 2, "H₂O": 4}, "the_ligands'_movable_protons_are_on": {"phosphoryl O": 4}, "free_energy_kJ_per_mol": 11}]}, "its_clusters_with_outer_waters": [{"hydrogen_bonds_given_to_the_outer_waters": 7, "hydrogen_bonds_taken_from_them": 7, "ωB97M-V_charge_on_them_e": 0.19, "B3LYP-D4_bonds_to_the_centre_Å": {"phosphoryl O of H₂PO₄": [1.997, 2.012], "H₂O": [2.038, 2.129, 2.178]}, "ωB97M-V_chemical_potential_less_that_with_no_outer_waters_kJ_per_mol": -44.3}], "the_first_cluster's_B3LYP-D4_atoms_Å": "Zn 0.000 0.000 0.000; O -1.940 -0.066 0.469; P -2.852 -1.223 0.866; O -4.219 -0.651 1.384; O -3.020 -2.248 -0.230; O -2.309 -1.910 2.191; O 0.687 -1.822 -0.509; P 0.338 -3.139 0.190; O -0.891 -3.803 -0.566; O 1.501 -4.172 0.000; O 0.041 -2.971 1.659; O -0.364 0.356 -2.118; O 0.853 1.851 0.037; O 0.545 -0.287 2.038; H -4.937 -0.444 0.674; H -1.415 -2.361 2.066; H -1.733 -3.257 -0.497; H 1.925 -4.213 -0.927; H 0.339 0.009 -2.696; H -0.453 1.321 -2.301; H 0.397 2.456 -0.595; H 0.873 2.318 0.914; H 0.537 -1.260 2.170; H 1.431 0.062 2.322; O 1.316 -1.891 -3.142; H 0.527 -2.179 -3.626; H 1.041 -1.881 -2.191; O -2.982 2.273 -0.517; H -2.590 1.430 -0.183; H -3.624 1.964 -1.195; O 2.757 0.994 2.880; H 3.478 1.046 2.234; H 2.274 1.847 2.794; O -6.021 -0.130 -0.347; H -5.565 0.284 -1.128; H -6.622 0.550 -0.007; O 2.607 -4.213 -2.348; H 2.208 -3.425 -2.791; H 2.325 -4.976 -2.877; O -1.163 1.535 3.373; H -2.009 1.741 2.906; H -0.735 0.814 2.864; O -0.745 3.013 -1.824; H -1.633 2.893 -1.391; H -0.783 3.828 -2.346; O -2.729 -1.035 -2.701; H -1.886 -0.555 -2.551; H -2.864 -1.532 -1.860; O -3.661 2.088 2.264; H -3.973 1.168 2.162; H -3.532 2.375 1.337; O -4.560 0.911 -2.361; H -3.899 0.195 -2.577; H -4.955 1.184 -3.203; O 0.918 3.018 2.476; H 0.097 2.648 2.893; H 0.882 3.981 2.584; O -2.464 -0.637 4.757; H -2.019 0.193 4.491; H -2.473 -1.147 3.924"}], "run_times": ["a search by a learned potential (OrbMol-v2, with a cheap continuum), with single points by B3LYP-D4 in C-PCM water in PySCF, 2 runs (23 to 27 atoms): 358 to 474 s each on 16 vCPUs (AMD EPYC, Intel Xeon).", "relaxation of the likeliest forms by B3LYP-D4 in C-PCM water, in PySCF, 3 runs (20 to 23 atoms): 187 to 667 s each on 8 vCPUs (AMD EPYC).", "a search by a learned potential (OrbMol-v2, with a cheap continuum), with single points and forces by B3LYP-D4 in C-PCM water in PySCF, 4 runs (23 to 27 atoms): 322 to 1,025 s each on 16 vCPUs (AMD EPYC).", "a search by a learned potential (OrbMol-v2, with a cheap continuum), with single points by B3LYP-D4 in C-PCM water in PySCF, 2 runs (3 to 7 atoms): 18 to 44 s each on 8 vCPUs (AMD EPYC).", "relaxation of the likeliest forms by B3LYP-D4 in C-PCM water, in PySCF, 2 runs (3 to 7 atoms): 17 to 50 s each on 4 vCPUs (AMD EPYC).", "vibrations by B3LYP-D4 in C-PCM water, in PySCF, 2 runs (3 to 7 atoms): 5 to 67 s each on 4 vCPUs (AMD EPYC).", "def2-TZVPD single points in PySCF, in four functionals in SMD water, and in ωB97M-V also in C-PCM and a vacuum, 7 runs (3 to 23 atoms): 11 to 906 s each on 4 vCPUs (AMD EPYC).", "vibrations by B3LYP-D4 in C-PCM water, in PySCF, 4 runs (20 to 27 atoms): 474 to 2,042 s each on 16 vCPUs (AMD EPYC, Intel Xeon).", "a search of outer waters by a learned potential (OrbMol-v2, with a cheap continuum), 6 runs (43 to 63 atoms): 651 to 1,519 s each on 32 vCPUs (AMD EPYC).", "relaxation with outer waters by B3LYP-D4 in C-PCM water, in PySCF, 4 runs (43 to 59 atoms): 320 to 1,098 s each on 16 vCPUs (AMD EPYC, Intel Xeon).", "vibrations with outer waters by B3LYP-D4 in C-PCM water, in PySCF, 10 runs (43 to 60 atoms): 1,238 to 3,215 s each on 32 vCPUs (AMD EPYC).", "def2-TZVPD single points in PySCF, in three functionals in SMD water, 3 runs (59 to 63 atoms): 1,319 to 1,850 s each on 32 vCPUs (AMD EPYC, Intel Xeon).", "def2-TZVPD single points in PySCF, in three functionals in SMD water, 3 runs (43 atoms): 411 to 801 s each on 16 vCPUs (AMD EPYC).", "relaxation of the likeliest forms by B3LYP-D4 in C-PCM water, in PySCF, 2 runs (24 to 27 atoms): 196 to 1,313 s each on 16 vCPUs (AMD EPYC, Intel Xeon).", "def2-TZVPD single points in PySCF, in four functionals in SMD water, and in ωB97M-V also in C-PCM and a vacuum, 5 runs (24 to 27 atoms): 749 to 950 s each on 8 vCPUs (AMD EPYC, Intel Xeon).", "relaxation with outer waters by B3LYP-D4 in C-PCM water, in PySCF, 2 runs (60 to 63 atoms): 1,120 to 1,482 s each on 32 vCPUs (AMD EPYC)."]}